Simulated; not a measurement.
{"formula": "ScFe4Sn", "space_group": "F-43m", "property": "orbital make-up of the electronic states", "method": {"name": "r²SCAN, with Löwdin's projections of the states", "program": "our DFT code", "known_error": "In our tests on 61 crystals, our DFT code and VASP agreed within 0.05 eV on a centre and 1 point on a share nine times in ten, but another choice of orbitals often changes a share by 10 to 60% of itself, and typically moves a centre by 0.1 eV, or by 0.3 for an early metal's d and 0.7 for a metal's p."}, "notes": ["Our DFT code projects the states on free atoms' orbitals, made orthogonal by Löwdin's method, and our own script averages over energy, so counts and shares are approximate.", "A shell's centre is the mean energy of the middle 80% of its filled states, over all its element's atoms, and its marks are the means around their 10% and 90% points. Its count includes its share of the bonds, so a formally empty shell has one too.", "Energies are from the Fermi level, and states are counted down to −12 eV, or −17 for Sc 3d, Sn 5s and Sn 5p. A shell may have gaps between its marks, so its centre is a mean and needn't be a level. Weight in a distant band can pull a mark far out, and the centre too.", "Densities of states are of both spins, and are converged to about 5%, except beside narrow peaks and in dips. Those at the Fermi level are averaged over about 0.1 eV, so beside a steep edge they take in its tail.", "The rest of the states lies in shells that aren't named, such as most elements' outer s, or in no orbital, as between the atoms. Most metals' empty p shells aren't projected on, so their neighbours' counts and shares take in part of that weight.", "The d shell of Sc is wide enough to take in part of the neighbours' states, so its weight in the filled states and at the Fermi level can be too high.", "These states are calculated without spin–orbit coupling, which would split Sn 5p.", "The remaining notes are on the crystal's structure and ground state.", "r²SCAN puts the magnetic metals Cr, Fe and Co too low in energy beside many of their compounds, so one that has been made can seem unstable, most of all where that element is among its competing phases.", "r²SCAN can give a metal moments that are too large, or that the real one lacks, and can choose the wrong order."], "values": {"filled_shells": {"Sc 3d": {"electrons_per_atom": 2.0, "centre_eV": -2.03, "lower_mark_eV": -5.2, "upper_mark_eV": -0.4}, "Fe 3d": {"electrons_per_atom": 6.8, "centre_eV": -2.49, "lower_mark_eV": -4.3, "upper_mark_eV": -0.8}, "Sn 5s": {"electrons_per_atom": 1.4, "centre_eV": -8.34, "lower_mark_eV": -9.5, "upper_mark_eV": -3.7}, "Sn 5p": {"electrons_per_atom": 3.3, "centre_eV": -3.61, "lower_mark_eV": -5.9, "upper_mark_eV": -0.7}}, "states_at_the_fermi_level_per_eV_per_atom": 1.24, "mean_states_per_eV_per_atom_in_ranges_from_the_fermi_level": {"−1.5 to 0 eV": 1.1, "−0.3 to 0 eV": 0.69, "0 to 0.3 eV": 0.99, "0 to 1.5 eV": 0.54}, "shares_at_the_fermi_level_percent": {"Fe 3d": 62, "Sc 3d": 14, "Sn 5p": 10, "Sn 5s": 1, "the rest": 14}, "states_at_the_fermi_level_per_eV_per_atom_of_its_element": {"Sc 3d": 1.03, "Fe 3d": 1.15, "Sn 5s": 0.05, "Sn 5p": 0.73}}, "structure": {"cell": {"a": 7.101}, "sites": [["Sc", "4a", 0, 0, 0], ["Fe", "16e", 0.626, 0.626, 0.626], ["Sn", "4c", 0.25, 0.25, 0.25]], "relaxed_in": "r²SCAN", "starting_structure": "a calculated one from the Alexandria database"}, "ground_state": {"method": "r²SCAN", "program": "our DFT code", "energy_above_hull_meV_per_atom": 120, "magnetic_order": "ferromagnetic"}, "notes_on_the_results": {"notes": ["Within 1.5 eV of the Fermi level the density of states, per eV and atom and averaged over about 0.1 eV, is highest (1.81) at −1.00 eV. Within 1.5 eV of the Fermi level it is lowest (0.21) at +0.45 eV."]}, "run_times": {"this_property": ["Our DFT code, r²SCAN single point with density of states (6 atoms, 9×9×9 k-mesh, 16×16×16 k-mesh for the density of states, spin-polarised): 73 s on 4 vCPUs (AMD EPYC)."]}}